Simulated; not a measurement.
{"formula": "CH3N2ORb", "space_group": "Pbca", "property": "electric field gradients and quadrupole couplings", "method": {"name": "r²SCAN+rVV10", "program": "dft", "known_error": "In our tests on 74 crystals, 83 quadrupole couplings of various elements lay typically 10% from the measured ones, and within 25% four times in five, though small ones can be far off."}, "notes": ["The gradients are for atoms at rest. Vzz is the tensor's principal value of largest size. A coupling is the size of eQVzz/h, for the isotope's tabulated quadrupole moment Q (Stone, IAEA, INDC(NDS)-0833, 2021). A site's number counts its element's sites in the structure's order.", "Our tests had no ²H, and no ¹⁴N in a molecule. Where water or a CH₃, NH₃ or NH₄ group turns, a measured coupling is an average, and can be far smaller.", "The remaining notes are on the crystal's structure and ground state.", "The gap in r²SCAN+rVV10 is typically 20 to 30% too narrow, by our tests."], "caution": "Some of these results are doubtful; see the notes after them.", "structure": {"cell": {"a": 7.14, "b": 7.24, "c": 13.843}, "sites": [["Rb", "8c", 0.1013, 0.0397, 0.1887], ["C", "8c", 0.124, 0.2054, 0.4074], ["O", "8c", 0.0284, 0.6243, 0.1188], ["N", "8c", 0.1633, 0.1991, 0.5057], ["N", "8c", 0.2296, 0.2035, 0.8456], ["H", "8c", 0.1127, 0.0858, 0.5411], ["H", "8c", 0.1601, 0.6457, 0.8813], ["H", "8c", 0.2092, 0.7455, 0.5277]], "relaxed_in": "r²SCAN+rVV10", "starting_structure": "a calculated one from the Materials Project"}, "values": {"sites": {"Rb": {"Vzz_1e21_V_per_m2": -3.44, "asymmetry": 1.0, "isotope": "87Rb", "quadrupole_coupling_size_MHz": 11.1, "highest_NQR_line_MHz": 6.4}, "C": {"Vzz_1e21_V_per_m2": 2.83, "asymmetry": 0.75}, "O": {"Vzz_1e21_V_per_m2": 12.4, "asymmetry": 0.9, "isotope": "17O", "quadrupole_coupling_size_MHz": 7.65, "highest_NQR_line_MHz": 2.06}, "N1": {"Vzz_1e21_V_per_m2": -8.02, "asymmetry": 0.24, "Vzz_axis": "at 78° to the line to its nearest atom, an H", "isotope": "14N", "quadrupole_coupling_size_MHz": 3.97, "highest_NQR_line_MHz": 3.21}, "N2": {"Vzz_1e21_V_per_m2": 5.55, "asymmetry": 0.3, "Vzz_axis": "at 35° to the line to its nearest atom, an H", "isotope": "14N", "quadrupole_coupling_size_MHz": 2.74, "highest_NQR_line_MHz": 2.26}, "H1": {"Vzz_1e21_V_per_m2": 3.09, "asymmetry": 0.2, "isotope": "2H", "quadrupole_coupling_size_MHz": 0.214, "highest_NQR_line_MHz": 0.171}, "H2": {"Vzz_1e21_V_per_m2": 3.62, "asymmetry": 0.08, "isotope": "2H", "quadrupole_coupling_size_MHz": 0.25, "highest_NQR_line_MHz": 0.193}, "H3": {"Vzz_1e21_V_per_m2": 3.34, "asymmetry": 0.19, "isotope": "2H", "quadrupole_coupling_size_MHz": 0.231, "highest_NQR_line_MHz": 0.184}}}, "ground_state": {"method": "r²SCAN+rVV10", "program": "dft", "energy_above_hull_meV_per_atom": 17, "magnetic_order": "none"}, "notes_on_the_results": {"notes": ["By Löwdin's projections, N1's p orbital along the axis of Vzz holds 1.74 electrons, and the two across it 1.28 each on average; N2's p orbital along the axis of Vzz holds 1.18 electrons, and the two across it 1.55 each on average. These counts move charge from anions to cations, so they compare only between sites with like neighbours, and to about 0.03 electron. In our tests such counts followed large changes of a gradient, but not always those of about 10%.", "Where the asymmetry is near 1, Vzz's sign and axis say little."]}, "run_times": {"this_property": ["r²SCAN+rVV10 single point with electric field gradients (64 atoms, 72 k-points): 19 s on 16 vCPUs (AMD EPYC).", "r²SCAN+rVV10 single point (64 atoms, 72 k-points): 30 s on 16 vCPUs (AMD EPYC).", "Together these used 13 vCPU-minutes."]}}